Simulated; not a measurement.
{"step": "Ta((CH3)3CN)(N(CH3)2)3(NH)* → Ta((CH3)3CN)(N(CH3)2)3* + NH*", "face": "ε-TaN(10-11)", "about": "Part of a network of reactions for the thermal atomic layer deposition of TaN on itself. The slab was cut from the crystal at rev-vdW-DF2's lattice (a = 5.210, c = 2.913 Å), and is 9.2 Å thick, with its lowest 58% of atoms held and N outermost. In rev-vdW-DF2 it had the lowest surface energy of 12 endings with the film's own formula, of 4 low-index faces that aren't polar, each in its smallest cell. In rev-vdW-DF2's tests of this slab with Cl, CO and an adatom, a finer k-mesh than the energies' moved an energy of adsorption by up to 0.02 eV (0.7%), a wider cell (where the site was the same) by 0.006 eV (0.3%), and more held layers by 0.03 eV (1.1%), where the percentages are of those energies' mean size. Vibrations are taken on a rigid slab, so by the reduced mass the stretch of a bond to one of its N, other than H's, can be a quarter or more too low. The film is taken to be this form of the crystal, though it may grow in another, or be amorphous.", "method": "Plane-wave PAW DFT in our DFT code. rev-vdW-DF2 made the structures and vibrations, from starts that learned potentials proposed, and r²SCAN+rVV10, optB88-vdW and RPBE are single points on those structures. optB88-vdW is close kin to rev-vdW-DF2, so their agreement shows little, and RPBE has no dispersion, so it binds large fragments too weakly. A star marks what is adsorbed. Each fragment is alone in its cell on a clean face, where a film that grows is crowded and rough. Energies are electronic, with no zero-point energy unless they say so. The slab is Ta84N84, with its lowest 98 atoms held, in a cell of 1.96 nm² by 27.5 Å, with a dipole correction. Its k-mesh is 2×2 shifted for structures and 2×2 shifted for energies, which are extrapolated from a Gaussian smearing of 0.2 eV. Each energy had a search for lower electronic states. rev-vdW-DF2's also tested for a magnet, and the other methods have spin only where it found one. Wavenumbers are with the slab held still, so by the reduced mass the stretch of a bond to one of its atoms is too low, by up to about half where that atom is much the lighter. Reactants and products are each at their lowest found, and apart, from runs that aren't among those timed here. For a metal complex that any cycle doses, a whole silane, H2, O2, O3 and N2O, that is only among the forms in which it lands from the gas. Atoms count as bonded within 1.22 times the sum of their covalent radii plus 0.1 Å, and hollows of different stacking aren't told apart.", "search": "The learned potential PET-MAD began 18 scans and 40 guesses with the bonds half made, and refined the lowest, which it also tried at 24 other places. Another learned potential climbed from 32 copies of the lowest tops. DFT tried 3 of the lowest paths, and a lower one may exist. Moves between sites and conformers are taken to be faster than the step. One calculator jumped between all these structures, which is the likely cause of any warning on its trajectory's energy.", "known_errors": ["Against 15 barriers of small molecules on Ru, Rh, Ir and NiAl, derived from measurements (three are those of functionals that match molecular beams, one of them RPBE), the mean absolute error was 0.41 eV (46% of the mean size) in rev-vdW-DF2, 0.50 (55%) in r²SCAN+rVV10, 0.35 (39%) in optB88-vdW and 0.16 (18%) in RPBE. On average rev-vdW-DF2 put the 7 from the gas 0.56 eV (77%) too low, the 5 splittings on the surface 0.29 eV (31%) too low and the 3 recombinations 0.28 eV (22%) too high. In rev-vdW-DF2, 29 differences between them of over 0.2 eV (0.87 on average) were 58% off, and 86% had the right sign. So rev-vdW-DF2 missed our pass mark (0.2 eV and 25%, with differences under 50% off and 85% right in sign). RPBE met it. Trends between faces are barely tested. No measured case had a halogen, a precursor or a large ligand, or was on Mo or a silicide.", "In all 26 whole reactions that were checked against tabulated enthalpies (of metal halides, carbonyls and RuO₄), all four methods put the way from the gaseous precursor to the film too far uphill, by a mean 1.6 to 1.9 eV a molecule (47% to 57% of the mean size). Their spread doesn't show this error, and how it's shared among the steps is unknown.", "A random 162 steps were searched again on PET-MAD alone, about three times as hard and from another seed. In rev-vdW-DF2 its top was over 0.1 eV lower (about 14% of a typical barrier) in 24, and that much higher in 11. Only 10 of the lower ones were converged saddles that lead to the products, and those were at most 0.5 eV lower.", "As a test of the program alone, VASP made r²SCAN+rVV10 single points on the same structures for 1099 steps of smaller fragments without spin. Its barriers differed from our DFT code's by a mean 0.004 eV (0.6% of their mean size), and by at most 0.03."], "outcome": "The top is a saddle that was converged on DFT's forces, with a negative curvature along its mode. DFT relaxations from its two sides gave the structures before and after it. Those could stop at 0.05 eV/Å, so either may be a shelf and no true minimum.", "top_above_the_reactants_eV": {"rev-vdW-DF2": 0.21, "r²SCAN+rVV10": 0.22, "optB88-vdW": 0.17, "RPBE": 0.28, "range": "0.11 eV, 50% of their mean size (0.05 eV without RPBE)"}, "reaction_energy_eV": {"rev-vdW-DF2": -0.57, "r²SCAN+rVV10": -0.56, "optB88-vdW": -0.66, "RPBE": -0.69, "range": "0.13 eV, 21% of their mean size (0.10 eV without RPBE)", "signs": "agree"}, "rates": {"about": "By transition-state theory, at kT/h over the highest in free energy of the top and the two sides, with no tunnelling, diffusion or count of equivalent paths. Where two fragments meet, a constant is per site, and is to be multiplied by both coverages. The adsorbate's atoms vibrate harmonically on a rigid slab, with imaginary modes and those under 50 cm⁻¹ raised to that, which understates the entropy of what is loosely bound.", "°C": [200, 300, 400], "forward": {"rev-vdW-DF2_zero_point_change_to_the_top_eV": 0.0, "rev-vdW-DF2_prefactor_over_the_top_at_300_°C_per_s": "6.7e+11", "log10_rate_constant_per_s": {"rev-vdW-DF2": [9.6, 10.0, 10.3], "r²SCAN+rVV10": [9.5, 9.9, 10.2], "optB88-vdW": [10.0, 10.3, 10.6], "RPBE": [8.8, 9.3, 9.7], "range": [1.2, 1.0, 0.9], "range_without_RPBE": [0.5, 0.4, 0.4]}}, "backward": {"rev-vdW-DF2_zero_point_change_to_the_top_eV": -0.05, "rev-vdW-DF2_prefactor_over_the_top_at_300_°C_per_s": "8.5e+11", "log10_rate_constant_per_s": {"rev-vdW-DF2": [4.2, 5.5, 6.4], "r²SCAN+rVV10": [4.1, 5.5, 6.4], "optB88-vdW": [3.6, 5.1, 6.1], "RPBE": [2.1, 3.8, 5.0], "range": [2.1, 1.7, 1.4], "range_without_RPBE": [0.6, 0.4, 0.3]}}}, "in_rev-vdW-DF2": {"apart": {"Ta((CH3)3CN)(N(CH3)2)3(NH)*": "Ta to 1 N and 2 Ta; N to 1 Ta (×2); N to 2 Ta", "Ta((CH3)3CN)(N(CH3)2)3*": "Ta to 4 Ta; N to 1 Ta (×2)", "NH*": "N to 3 Ta"}, "along_the_path": {"before": {"eV_against_the_top_on_the_structures_mesh": -0.16, "parting_Ta1–N43_Å": 2.43, "bonded": "Ta to 1 N and 2 Ta; N to 1 Ta (×2); H to 1 Ta; N to 2 Ta"}, "top": {"eV_against_the_top_on_the_structures_mesh": 0.0, "parting_Ta1–N43_Å": 3.43, "bonded": "Ta to 1 N and 2 Ta; N to 1 Ta (×2); C to 1 Ta; H to 1 Ta; N to 2 Ta"}, "after": {"eV_against_the_top_on_the_structures_mesh": -0.02, "parting_Ta1–N43_Å": 3.72, "bonded": "Ta to 1 N and 2 Ta; N to 1 Ta (×2); C to 1 Ta; H to 1 Ta; N to 3 Ta"}}, "at_the_top": {"bonds_to_the_slab_Å": {"Ta1–N(s)": [2.09], "Ta1–Ta(s)": [3.19, 3.47], "N20–Ta(s)": [2.3], "N29–Ta(s)": [2.36], "C30–Ta(s)": [2.7], "H31–Ta(s)": [2.16], "N43–Ta(s)": [2.06, 2.11]}, "own_bonds_Å": {"C2–C6": 1.54, "C6–C7": 1.54, "C6–C11": 1.55, "Ta1–N15": 1.79, "C6–N15": 1.45, "Ta1–N20": 2.22, "C16–N20": 1.48, "N20–C21": 1.48, "Ta1–N29": 2.29, "C25–N29": 1.47, "N29–C30": 1.47, "C30–H31": 1.16, "Ta1–N38": 2.02, "C34–N38": 1.46, "N38–C39": 1.46}, "bader_charge_e": -1.16, "bader_charges_e": {"Ta1": 2.4, "C2": 0.03, "C6": 0.42, "C7": 0.03, "C11": -0.0, "N15": -1.2, "C16": 0.31, "N20": -1.16, "C21": 0.29, "C25": 0.28, "N29": -1.16, "C30": 0.21, "C34": 0.33, "N38": -1.12, "C39": 0.34, "N43": -1.39}, "work_function_eV": {"clean": 4.27, "with_it": 3.43}, "d_band_centre_of_the_bonded_atoms_when_clean_eV": 0.9, "largest_move_of_a_slab_atom_Å": 0.25, "wavenumbers_cm-1": "35 48 56 66 77 87 99 112 124 132 145 153 179 187 190 204 210 211 220 234 251 255 261 265 273 290 300 306 308 312 328 335 351 360 366 384 409 433 462 482 490 503 518 520 533 556 598 711 790 799 882 892 898 911 932 947 1004 1005 1023 1032 1033 1038 1064 1071 1094 1096 1109 1118 1125 1126 1139 1178 1189 1192 1210 1229 1236 1302 1309 1331 1356 1366 1378 1383 1393 1394 1406 1409 1413 1424 1428 1429 1433 1436 1439 1439 1443 1443 1448 1453 1455 1461 1469 1522 2331 2682 2860 2866 2870 2876 2899 2904 2906 2906 2921 2925 2934 2934 2947 2953 2954 2966 2988 2989 2994 3006 3011 3014 3039 3052 3077 3426", "structure_Å": "Ta1 0.00 0.00 2.14; C2 -1.61 3.53 3.07; H3 -2.34 4.28 3.41; H4 -0.65 3.71 3.58; H5 -1.46 3.68 1.99; C6 -2.11 2.11 3.36; C7 -2.35 1.95 4.87; H8 -3.13 2.65 5.22; H9 -2.68 0.93 5.10; H10 -1.42 2.16 5.43; C11 -3.46 1.89 2.62; H12 -3.19 1.74 1.54; H13 -4.12 2.76 2.73; H14 -3.97 0.99 2.98; N15 -1.12 1.15 2.93; C16 -1.17 -2.93 2.60; H17 -1.50 -2.73 3.63; H18 -0.12 -3.24 2.64; H19 -1.76 -3.76 2.18; N20 -1.37 -1.70 1.78; C21 -2.80 -1.38 1.97; H22 -3.02 -1.18 3.03; H23 -3.06 -0.48 1.40; H24 -3.43 -2.23 1.65; C25 3.17 0.87 2.12; H26 3.10 0.89 3.22; H27 3.92 1.63 1.81; H28 3.54 -0.13 1.83; N29 1.87 1.15 1.49; C30 1.57 2.56 1.73; H31 2.40 3.20 1.24; H32 1.63 2.84 2.80; H33 0.54 2.81 1.41; C34 2.12 -1.83 3.48; H35 1.84 -2.84 3.83; H36 2.99 -1.51 4.08; H37 2.45 -1.90 2.44; N38 1.01 -0.89 3.64; C39 0.69 -0.74 5.06; H40 -0.14 -0.04 5.19; H41 0.40 -1.72 5.50; H42 1.56 -0.37 5.62; N43 0.83 -2.86 0.43; H44 1.19 -2.95 1.38; Ta(s) 1.74 0.59 -0.80; Ta(s) -0.70 -1.76 -0.42; N(s) -0.13 0.19 0.07; Ta(s) 1.49 4.01 -0.54; Ta(s) 2.13 -2.67 -1.21"}}, "notes": ["Whatever has over nine atoms other than H is in a wider cell than the rest. Each energy is taken against its own cell's clean slab."], "doubts": ["Some of these results are doubtful; see the notes after them."], "notes_on_the_results": {"doubts": ["On a rigid slab the saddle has no imaginary mode, so its lowest one is left out of the rates."]}, "run_times": ["a search for a fragment's poses with the learned potential PET-MAD (212 atoms): 3,004 s on 16 vCPUs (AMD EPYC).", "a search for a step's saddles with the learned potential PET-MAD (212 atoms): 3,192 s on 16 vCPUs (Intel Xeon).", "rev-vdW-DF2 search for a saddle and its ends in our DFT code, with the learned potential PET-MAD choosing the steps (212 atoms): 5,693 s on 16 vCPUs (AMD EPYC).", "rev-vdW-DF2 relaxation of a slab in our DFT code (168 atoms): 202 s on 16 vCPUs (Intel Xeon).", "a run of our DFT code that needed more memory, 2 runs (168 to 212 atoms): 312 to 461 s each on 16 vCPUs (AMD EPYC).", "rev-vdW-DF2 single point on a slab in our DFT code, with a search for lower electronic states, 2 runs (168 to 212 atoms): 549 to 890 s each on 32 vCPUs (AMD EPYC).", "r²SCAN+rVV10 single point on a slab in our DFT code, with a search for lower electronic states, 2 runs (168 to 212 atoms): 1,000 to 1,138 s each on 16 vCPUs (Intel Xeon).", "optB88-vdW single point on a slab in our DFT code, with a search for lower electronic states, 2 runs (168 to 212 atoms): 496 to 512 s each on 16 vCPUs (Intel Xeon).", "RPBE single point on a slab in our DFT code, with a search for lower electronic states, 2 runs (168 to 212 atoms): 262 to 431 s each on 16 vCPUs (AMD EPYC, Intel Xeon).", "rev-vdW-DF2 single point on a slab in our DFT code, with a search for lower electronic states (168 atoms): 192 s on 16 vCPUs (AMD EPYC).", "searches for saddles and their ends with a learned potential, and not DFT (212 atoms): 32 s on one shared H100.", "rev-vdW-DF2 force constants of an adsorbate by finite differences in our DFT code, 8 runs (212 atoms): 2,941 to 7,410 s each on 16 vCPUs (AMD EPYC, Intel Xeon)."]}